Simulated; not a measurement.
{"formula": "Y2Ti2O7", "space_group": "Cmc2_1", "property": "electric field gradients and quadrupole couplings", "method": {"name": "r²SCAN", "program": "dft", "known_error": "In our tests on 74 crystals, 83 quadrupole couplings of various elements lay typically 10% from the measured ones, and within 25% four times in five, though small ones can be far off."}, "notes": ["The gradients are for atoms at rest. Vzz is the tensor's principal value of largest size. A coupling is the size of eQVzz/h, for the isotope's tabulated quadrupole moment Q (Stone, IAEA, INDC(NDS)-0833, 2021). A site's number counts its element's sites in the structure's order.", "The remaining notes are on the crystal's structure and ground state.", "In a wide-gap oxide of Ti, V, Nb, Ta, Mo or W, the gap in r²SCAN is typically 0 to 15% below the measured edge of absorption, by our tests."], "caution": "The crystal's structure or ground state is in some doubt; see the notes after the results.", "values": {"sites": {"Y1": {"Vzz_1e21_V_per_m2": 13.0, "asymmetry": 0.19}, "Y2": {"Vzz_1e21_V_per_m2": 9.46, "asymmetry": 0.1}, "Ti1": {"Vzz_1e21_V_per_m2": 2.77, "asymmetry": 0.25, "Vzz_axis": "towards a neighbouring O", "isotope": "49Ti", "quadrupole_coupling_size_MHz": 16.6, "highest_NQR_line_MHz": 3.53}, "Ti2": {"Vzz_1e21_V_per_m2": -2.91, "asymmetry": 0.25, "Vzz_axis": "towards a neighbouring O", "isotope": "49Ti", "quadrupole_coupling_size_MHz": 17.4, "highest_NQR_line_MHz": 3.7}, "O1": {"Vzz_1e21_V_per_m2": 1.82, "asymmetry": 0.61, "isotope": "17O", "quadrupole_coupling_size_MHz": 1.13, "highest_NQR_line_MHz": 0.318}, "O2": {"Vzz_1e21_V_per_m2": -2.18, "asymmetry": 0.74, "isotope": "17O", "quadrupole_coupling_size_MHz": 1.35, "highest_NQR_line_MHz": 0.374}, "O3": {"Vzz_1e21_V_per_m2": -1.09, "asymmetry": 0.16, "isotope": "17O", "quadrupole_coupling_size_MHz": 0.674, "highest_NQR_line_MHz": 0.201}, "O4": {"Vzz_1e21_V_per_m2": -0.79, "asymmetry": 0.07, "isotope": "17O", "quadrupole_coupling_size_MHz": 0.49, "highest_NQR_line_MHz": 0.147}, "O5": {"Vzz_1e21_V_per_m2": 1.41, "asymmetry": 0.2, "isotope": "17O", "quadrupole_coupling_size_MHz": 0.874, "highest_NQR_line_MHz": 0.26}, "O6": {"Vzz_1e21_V_per_m2": 2.11, "asymmetry": 0.01, "isotope": "17O", "quadrupole_coupling_size_MHz": 1.31, "highest_NQR_line_MHz": 0.392}, "O7": {"Vzz_1e21_V_per_m2": -0.8, "asymmetry": 0.05, "isotope": "17O", "quadrupole_coupling_size_MHz": 0.494, "highest_NQR_line_MHz": 0.148}}}, "structure": {"cell": {"a": 3.704, "b": 25.003, "c": 5.611}, "sites": [["Y", "4a", 0, 0.0472, 0], ["Y", "4a", 0, 0.206, 0.4433], ["Ti", "4a", 0, 0.3377, 0.5011], ["Ti", "4a", 0, 0.4338, 0.0271], ["O", "4a", 0, 0.046, 0.5845], ["O", "4a", 0, 0.1476, 0.0683], ["O", "4a", 0, 0.2771, 0.707], ["O", "4a", 0, 0.2982, 0.235], ["O", "4a", 0, 0.3711, 0.8945], ["O", "4a", 0, 0.4113, 0.3652], ["O", "4a", 0, 0.4789, 0.7551]], "relaxed_in": "r²SCAN", "starting_structure": "a guess, made by putting other elements into another crystal's structure, and relaxing or resizing it with learned potentials"}, "ground_state": {"method": "r²SCAN", "program": "dft", "energy_above_hull_meV_per_atom": 61, "magnetic_order": "none"}, "notes_on_the_results": {"notes": ["The remaining notes are on the crystal's structure and ground state.", "The crystal lies 61 meV per atom above another structure of this formula, one built by analogy with a form of Nd₂Ti₂O₇, in space group P2_1.", "Another structure of this formula, a measured one (COD 4030878) in space group Fd-3m, lies 52 meV per atom below the crystal."]}, "run_times": {"this_property": ["r²SCAN single point with electric field gradients (22 atoms, 160 k-points): 48 s on 4 vCPUs (AMD EPYC)."]}}